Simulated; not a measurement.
{"formula": "MgAl2(PO4)3", "space_group": "Cc", "property": "band gap", "method": {"name": "HSE06, without phonons or spin–orbit coupling", "program": "dft", "known_error": "We have no test on such magnets, and in our tests on 44 magnetic insulators of 3d metals HSE06 missed the measured gap by 0.7 eV on average."}, "notes": ["The least direct gap is taken within one spin.", "Coordinates of k are in the reciprocal axes of the conventional cell.", "The remaining notes are on the crystal's structure and ground state.", "r²SCAN can give a metal moments that are too large, or that the real one lacks, and can choose the wrong order."], "caution": "The crystal's structure or ground state is in some doubt; see the notes after the results.", "values": {"band_gap_eV": 0.11, "gap_type": "indirect", "valence_top_at": "zone-boundary point k = (0.5, 0.5, 0)", "conduction_bottom_at": "zone-boundary point k = (1, 0, 0)", "least_direct_gap_eV": 0.16, "least_direct_gap_at": "zone-boundary point k = (0.5, 0.5, 0)", "sizes_of_the_largest_moments_within_atomic_spheres_μB": {"O": 0.29}}, "structure": {"cell": {"a": 13.204, "b": 12.825, "c": 8.926, "beta": 88.79}, "sites": [["Mg", "4a", -0.0023, 0.1245, -0.0077], ["Al", "4a", 0.1221, 0.4878, 0.2474], ["Al", "4a", 0.2618, 0.1258, 0.502], ["P", "4a", 0.0009, 0.3788, 0.988], ["P", "4a", 0.1444, 0.0172, 0.2467], ["P", "4a", 0.2467, 0.376, 0.5066], ["O", "4a", 0.0151, 0.267, 0.939], ["O", "4a", 0.0299, 0.4536, 0.8606], ["O", "4a", 0.0643, 0.4021, 0.1255], ["O", "4a", 0.0696, 0.0352, 0.8538], ["O", "4a", 0.0821, 0.0976, 0.1634], ["O", "4a", 0.1871, 0.4189, 0.6421], ["O", "4a", 0.2036, 0.4194, 0.3615], ["O", "4a", 0.1917, 0.0629, 0.6409], ["O", "4a", 0.2294, 0.0709, 0.3309], ["O", "4a", 0.233, 0.2572, 0.5055], ["O", "4a", 0.3574, 0.4033, 0.5174], ["O", "4a", 0.3891, 0.1028, 0.531]], "relaxed_in": "r²SCAN", "starting_structure": "a calculated one from the Materials Project"}, "ground_state": {"method": "r²SCAN", "program": "dft", "energy_above_hull_meV_per_atom": 122, "band_gap_eV": 0.0, "magnetic_order": "ferromagnetic", "kind_of_order_is_decided_in_this_method": false}, "notes_on_the_results": {"notes": ["Both edges belong to the minority spin.", "The remaining notes are on the crystal's structure and ground state.", "The crystal's relaxation moved far from the starting structure.", "The magnetic order is undecided, since the lowest states are too close to rank with confidence.", "The ground state's Fermi level lies about 0.3 eV below a gap of about 5.9 eV, with 2 holes between them for every 36 atoms. The crystal's carriers and moments are those of holes in its anions' p bands. A functional without exact exchange spreads such holes too far, and so can a hybrid on the same symmetric structure. A real crystal would probably trap them, on single anions or in bonds between two, and not be a magnetic metal."]}, "run_times": {"this_property": ["HSE06 single point with band energies, 2 runs (36 atoms, 18 k-points, spin-polarised): 1.7 min (bands at 4 k-points) and 1.8 min (bands at 7 k-points) on 32 vCPUs (AMD EPYC)."]}}